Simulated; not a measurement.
{"formula": "Y5Ir2", "space_group": "C2/c", "property": "vacancy", "of": {"defect": "Ir vacancy", "charge": 0}, "method": {"name": "r²SCAN supercell, relaxed in a fixed cell", "program": "dft", "known_error": "In 25 pure metals the vacancy's energy was 0.3 eV from the measured one on average and up to 1.1 eV off; no alloy or metallic compound was checked, and of magnetic compounds only two oxides, whose O vacancies were 0.3 and 0.9 eV too high."}, "notes": ["It is in a supercell of 56 atoms that repeats every 9.7 Å.", "In the compound the chemical potential of Ir is at most its element's, and wherever it is lower, the vacancy costs less by as much.", "The values leave out spin–orbit coupling."], "caution": "Some of these results are doubtful; see the notes after them.", "values": {"formation_energy_with_its_atom_put_in_its_element_eV": 2.97, "the_same_with_no_atom_moved_eV": 3.19, "element_as": "fcc Ir (space group Fm-3m)", "change_of_net_moment_muB": null}, "structure": {"cell": {"a": 15.762, "b": 6.543, "c": 7.217, "beta": 96.72}, "sites": [["Y", "4e", 0, 0.0694, 0.25], ["Y", "8f", 0.092, 0.3832, 0.9158], ["Y", "8f", 0.2192, 0.0652, 0.3204], ["Ir", "8f", 0.1094, 0.2179, 0.5738]], "relaxed_in": "r²SCAN", "starting_structure": "a calculated one from the Materials Project"}, "ground_state": {"method": "r²SCAN", "program": "dft", "energy_above_hull_meV_per_atom": 0, "magnetic_order": "none"}, "notes_on_the_results": {"notes": ["Relaxing moves the nearest atoms: 7 Y by between 0.06 Å inwards and 0.12 Å outwards.", "A learned potential (PET-OMat) gave DFT its first guess, and found no other low minimum by pushing the atoms around this vacancy.", "It came out with a moment of 0.4 μB, which isn't settled, since r²SCAN gives false moments to some non-magnetic metals."]}, "run_times": {"this_property": ["The learned potential PET-OMat, relaxations of a supercell with a vacancy (55 atoms, 1 defect position): 22 s on 16 vCPUs (AMD EPYC).", "r²SCAN relaxation in a fixed cell, 3 runs (12 k-points): from 68 s (55 atoms, 5 steps) to 6.6 min (55 atoms, spin-polarised, 4 steps) on 16 vCPUs (AMD EPYC), summing to 8.9 min.", "r²SCAN single point, 5 runs: from 29 s (14 atoms, 384 k-points) to 23 min (55 atoms, 96 k-points, spin-polarised) on 16 vCPUs (AMD EPYC), summing to 39 min.", "r²SCAN single point (14 atoms, 48 k-points): 31 s on 4 vCPUs (AMD EPYC).", "Together these used 13 vCPU-hours.", "Its runs, timed or not, include those on the perfect crystal, but not any shared ones behind its element's energy."]}}